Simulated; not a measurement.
{"formula": "Ba2Au4Zn3Ge", "space_group": "P-4m2", "property": "Mössbauer parameters", "of": {"nucleus": "197Au"}, "method": {"name": "r²SCAN", "program": "dft", "known_error": "Those of linear gold(I) were 11 to 38% too small, and those of square-planar gold(III) up to 1.9 mm/s off, most of all where the measured one is near zero."}, "notes": ["Spin–orbit coupling is left out, which can move the gradients at and beside Au. In our tests it moved some heavy elements' by next to nothing, and Bi's in Bi₂Se₃ by over half.", "The line was fitted to shifts from −1.47 to +2.45 mm/s, so one outside that range may be further off."], "values": {"sites": {"Au1": {"isomer_shift_mm_per_s": null, "quadrupole_splitting_mm_per_s": 2.34, "Vzz_1e21_V_per_m2": 22.1, "asymmetry": 0, "Vzz_axis": "along c"}, "Au2": {"isomer_shift_mm_per_s": null, "quadrupole_splitting_mm_per_s": 2.31, "Vzz_1e21_V_per_m2": 21.8, "asymmetry": 0, "Vzz_axis": "along c"}, "Au3": {"isomer_shift_mm_per_s": null, "quadrupole_splitting_mm_per_s": 2.16, "Vzz_1e21_V_per_m2": 20.2, "asymmetry": 0.25, "Vzz_axis": "at right angles to c"}}}, "structure": {"cell": {"a": 4.693, "c": 10.255}, "sites": [["Ba", "2g", 0, 0.5, 0.2492], ["Au", "1a", 0, 0, 0], ["Au", "1b", 0.5, 0.5, 0], ["Au", "2g", 0, 0.5, 0.6217], ["Zn", "1c", 0.5, 0.5, 0.5], ["Zn", "2g", 0, 0.5, 0.8791], ["Ge", "1d", 0, 0, 0.5]], "relaxed_in": "r²SCAN", "starting_structure": "a calculated one from the Alexandria database"}, "ground_state": {"method": "r²SCAN", "program": "dft", "energy_above_hull_meV_per_atom": 46, "magnetic_order": "none"}, "notes_on_the_results": {"notes": ["The parameters are for atoms at rest. Velocities are for the γ ray of 77.3 keV. The splitting has the sign of eQVzz, for the ground level's tabulated quadrupole moment Q of +547 mb (Stone, IAEA, INDC(NDS)-0833, 2021). A site's number counts its element's sites in the structure's order.", "At Au1 the isomer shift comes out as +5.09 mm/s.", "At Au2 the isomer shift comes out as +4.93 mm/s.", "At Au3 the isomer shift comes out as +4.46 mm/s.", "By Löwdin's projections in the DFT code, Au1's d orbitals hold 9.77 electrons, and dxy + dx²−y² − (dxz + dyz)/2 − dz² is 0.00, with z along the axis of Vzz; Au2's d orbitals hold 9.77 electrons, and dxy + dx²−y² − (dxz + dyz)/2 − dz² is +0.01, with z along the axis of Vzz; Au3's d orbitals hold 9.66 electrons, and dxy + dx²−y² − (dxz + dyz)/2 − dz² is −0.02, with z along the axis of Vzz. These counts move charge from anions to cations, so they compare only between sites with like neighbours, and to about 0.03 electron. A positive imbalance makes Vzz more positive, but uneven p orbitals, which aren't counted, often outweigh it.", "The isomer shift is against a source in Pt, from the density at the nucleus by a straight line that is fitted to the measured shifts of 12 sites. It misses those by nearly a fifth of their range, so the shift isn't given as a value."]}, "run_times": {"this_property": ["r²SCAN single point with electric field gradients (10 atoms, 1,800 k-points): 45 s on 4 vCPUs (AMD EPYC).", "r²SCAN single point with electric field gradients on a coarser k-mesh as a check (10 atoms, 800 k-points): 78 s on 4 vCPUs (Intel Xeon).", "r²SCAN single point (10 atoms, 384 k-points): 54 s on 4 vCPUs (AMD EPYC).", "Together these used 12 vCPU-minutes."]}}